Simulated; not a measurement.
{"formula": "SrIrPt", "space_group": "Imma", "property": "a calculation that gave no result", "of": {"calculation": "magnetocrystalline anisotropy", "settings": {"functional": "r2SCAN", "self-consistent": false}}, "method": {"name": "magnetocrystalline anisotropy, for the crystal as relaxed in r²SCAN", "program": "dft"}, "caution": "The crystal's structure or ground state is in some doubt; see the notes after the results.", "structure": {"cell": {"a": 5.369, "b": 5.525, "c": 7.844}, "sites": [["Sr", "4e", 0, 0.25, 0.6229], ["Ir", "4c", 0.25, 0.25, 0.25], ["Pt", "4a", 0, 0, 0]], "relaxed_in": "r²SCAN", "starting_structure": "a calculated one from the Alexandria database"}, "ground_state": {"method": "r²SCAN", "program": "dft", "energy_above_hull_meV_per_atom": 23, "magnetic_order": "ferromagnetic", "kind_of_order_is_decided_in_this_method": false}, "notes_on_the_results": {"notes": ["The anisotropy is not settled, since the spins' response to spin–orbit coupling could not be solved.", "The remaining notes are on the crystal's structure and ground state.", "The magnetic order is undecided, since the lowest states are too close to rank with confidence. DFT often gives a metal weak moments that the real one lacks, so this one's may not be real.", "The moments vanish in a run with spin–orbit coupling, so the magnetic order that is given may exist only without it."]}, "run_times": {"this_calculation": ["r²SCAN single point with force-theorem magnetic anisotropy, stopped by an error (6 atoms, 7×7×7 k-mesh, spin-polarised): 29 s on 16 vCPUs (AMD EPYC)."]}}